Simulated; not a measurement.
{"formula": "RbAuSe", "space_group": "Cmcm", "property": "point defect", "of": {"defect": "Se vacancy"}, "method": {"name": "HSE06 supercell at one k-point, with the atoms held where r²SCAN+rVV10 left them after a search in PBEsol, and corrected for its size", "program": "VASP 6.6.1, with our DFT code for the band gap and the permittivities, and pydefect 0.10.1 for the correction", "known_error": "Seven anion vacancies' levels were 0.5 eV from measured ones on average."}, "notes": ["Charges from +2 to −2 were calculated, in a supercell of 48 atoms whose images lie 12.6 Å apart. There, at one mean-value k-point, away from Γ, VASP relaxed twelve defect structures with PBEsol, and then, with r²SCAN+rVV10, the best at each charge that the defect held. A relaxation stops, often at its first step in the second functional, once it is predicted to gain under 4 meV more in the first or 8 meV in the second, and that gain is counted. One that runs out of steps may have up to 50 meV left. The size correction (after Kumagai and Oba) uses a static permittivity of 5.3 to 9.5 by axis.", "The remaining notes are on the crystal's structure and ground state.", "The gap in r²SCAN+rVV10 is typically 20 to 30% too narrow, by our tests.", "With spin–orbit coupling a gap in r²SCAN+rVV10 is usually too narrow, so it needn't be nearer the real one than the gap without."], "caution": "Some of these results are doubtful; see the notes after them.", "structure": {"cell": {"a": 6.719, "b": 8.348, "c": 6.688}, "sites": [["Rb", "4c", 0, 0.3686, 0.25], ["Au", "4a", 0, 0, 0], ["Se", "4c", 0, 0.788, 0.25]], "relaxed_in": "r²SCAN+rVV10", "starting_structure": "a measured one from the Crystallography Open Database"}, "values": {"host_band_gap_eV": 2.66, "stable_charges": [0], "transition_levels": []}, "ground_state": {"method": "r²SCAN+rVV10", "program": "our DFT code", "energy_above_hull_meV_per_atom": 0, "magnetic_order": "none"}, "notes_on_the_results": {"notes": ["VASP then ran HSE06 on four of the defect's structures and on the perfect cell, with the atoms held. Those are the states that were stable in r²SCAN or might become so, and the hybrid hasn't tested any other charge. The valence-band top is the perfect cell's highest level, moved by r²SCAN's step from its k-point to the true top, and the gap of 2.7 eV is HSE06's by our DFT code. These values leave out spin–orbit coupling, which narrows the ground state's gap by 0.10 eV.", "The defect is neutral at every Fermi level, with no level found in the gap. No positive state was found to be stable in the gap (though the crossing (+1/0) lies only 0.14 eV inside the valence band). No negative state was found to be stable in the gap (though the crossing (0/−2) lies only 0.03 eV inside the conduction band).", "Counting from the valence-band top, the study from r²SCAN+rVV10's energies, in the same gap, has (0/−2) at 2.52 eV.", "At a charge of 0, its 2 nearest Au (at first 2.43 Å away) move about 0.2 Å inwards.", "HSE06 often makes so wide a gap too narrow, by a few tenths of an eV or, in the widest, by over 2 eV, so levels may lie further from one edge or both than is given, and one just inside the true gap may be missed."]}, "run_times": {"this_property": ["Our DFT code, r²SCAN single point, 2 runs (6 atoms): 6 s (60 k-points) and 6 s (192 k-points) on 4 vCPUs (AMD EPYC).", "Our DFT code, r²SCAN single point with band energies, 4 runs (6 atoms, 60 k-points): from 6 s to 8 s (both of those: bands at 16 k-points) on 4 vCPUs (AMD EPYC), summing to 29 s.", "Our DFT code, HSE06 single point with band energies (6 atoms, 64 k-points, bands at 3 k-points): 50 s on 16 vCPUs (AMD EPYC).", "Our DFT code, r²SCAN single point with band energies (6 atoms, 108 k-points, bands at 4 k-points): 8 s on 4 vCPUs (AMD EPYC).", "Our DFT code, r²SCAN DFPT Γ-point phonons, permittivity and Born charges with their ground state (6 atoms, 72 k-points, further k-points of its own for the field's response): 24 s on 16 vCPUs (AMD EPYC).", "pydefect, finite-size charge corrections, 15 runs: 2 to 3 s each on 4 vCPUs, summing to 31 s.", "Its runs, timed or not, include those on the perfect crystal, and the semilocal search for the defect's structures."]}}